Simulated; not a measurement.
{"formula": "LiNbO3", "space_group": "R3c", "property": "a dopant's or impurity's charge states, levels and formation energy", "of": {"defect": "Ge on Li's site"}, "series": ["Guests on Li's site in LiNbO3 (R3c)", "Ge on Li's site in different crystals"], "results": {"r²SCAN": {"method": {"name": "r²SCAN supercell at one k-point, searched from several starting structures in PBEsol, corrected for its size, and set against HSE06's band edges, with the energies of the states that are stable or nearly so from a larger supercell of 190 atoms", "program": "VASP 6.6.1 for the supercells and the alignment of the band edges, and our DFT code for the host's permittivities, gap in HSE06 and competing phases, with our own scripts for the search, the relaxations and the size correction", "known_error": "As it's run here, against 16 measured levels of s and p elements on a site (12 in Si or Ge), this method was 0.09 eV off on average, or 7% of the gap (34% at worst), where guessing mid-gap is 31% off. That passed our mark. It gave no value for 2 more. The tests of the method as it's run here weren't blind: the calculation, and our rules for which values count, were refined after results on those cases had been seen, though nothing was fitted to them. Formation energies were checked only for 8 interstitial 3d metals in Si, and were 0.43 eV (16%) from measured ones on average, and mostly too low.", "formation_energies": "They are VASP's, all shifted by under 0.01 eV, which is our DFT code's difference from it on single points at a charge of +3, each with its own elements. That is because VASP's PAW files here are lighter."}, "values": {"host_band_gap_in_HSE06_eV": 5.03, "stable_charges": [3, 1], "further_charges_may_be_stable": true, "transition_levels": [{"charges": "+3/+1", "above_valence_band_eV": 4.16, "below_conduction_band_eV": 0.88}], "formation_energy_with_fermi_level_at_valence_band_top_eV": {"+3": -9.98, "+1": -1.67}, "formation_energy_with_fermi_level_in_mid_gap_eV": -2.44, "growth_for_these_energies": {"favours_the_defect": "most", "chemical_potentials_from_elements_at_0_K_eV": {"Ge": 0.0, "Li": -2.43}, "in_equilibrium_with": ["elemental Ge", "solid GeO₂ from the Materials Project", "solid LiNb₃O₈ from the Materials Project"]}}, "bader_charges": {"method": "Bader's partition of r²SCAN's density in our DFT code, on VASP's structures and spins, in units of e. They are usually much smaller than formal charges.", "by_the_cell's_charge": {"+3": {"guest": 2.54, "atom_that_it_replaces": 0.91, "nearest_neighbours": [{"element": "O", "count": 6, "mean_charge": -1.29, "in_the_perfect_crystal": -1.26}]}, "+1": {"guest": 1.46, "atom_that_it_replaces": 0.91, "nearest_neighbours": [{"element": "O", "count": 6, "mean_charge": -1.25, "in_the_perfect_crystal": -1.26}]}}}, "second_code": {"method": "Our DFT code repeated the stable states in r²SCAN as single points on VASP's structures and spins, with its own PAW files and its own energies of the elements. It then searched each for a lower electronic state, with the spin free and the atoms held. The structures, the band edges, any change in a larger supercell and any hydrogen-like estimate are taken from the first calculation, so those aren't checked.", "levels_above_valence_band": {"(+3/+1)": {"VASP_eV": 4.16, "dft_eV": 4.13, "difference_as_percent_of_the_gap": -0.5}}, "formation_energy_from_the_elements_in_mid_gap": {"VASP_eV": -0.01, "dft_eV": -0.01}, "search_by_charge": {"+3": "It found no state more than 0.05 eV lower.", "+1": "It found no state more than 0.05 eV lower."}}}, "HSE06": {"method": {"name": "HSE06 supercell at one k-point, with the atoms relaxed from where r²SCAN left them after a search in PBEsol, and corrected for its size, with r²SCAN's changes of energy in a larger supercell of 190 atoms", "program": "Our DFT code, after the semilocal runs in VASP 6.6.1, with our own scripts for the search, the relaxations and the size correction", "known_error": "As it's run here, against 18 measured levels of s and p elements on a site (13 in Si or Ge), this method was 0.08 eV off on average, or 9% of the gap (36% at worst), and mostly too high, where guessing mid-gap is 32% off. That passed our mark. The tests of the method as it's run here weren't blind: the calculation, and our rules for which values count, were refined after results on those cases had been seen, though nothing was fitted to them."}, "values": {"host_band_gap_eV": 5.13, "stable_charges": null, "transition_levels": [{"charges": "+3/+1", "above_valence_band_eV": 4.12, "below_conduction_band_eV": 1.01}, {"charges": "+1/0", "above_valence_band_eV": null, "below_conduction_band_eV": null}]}}, "DD-RSH-CAM": {"method": {"name": "DD-RSH-CAM supercell at one k-point, with the atoms relaxed from where r²SCAN left them after a search in PBEsol, and corrected for its size, with r²SCAN's changes of energy in a larger supercell of 190 atoms", "program": "Our DFT code, after the semilocal runs in VASP 6.6.1, with our own scripts for the search, the relaxations and the size correction", "known_error": "As it's run here, against 16 measured levels of s and p elements on a site (13 in Si or Ge), this method was 0.10 eV off on average, or 10% of the gap (42% at worst), and mostly too high, where guessing mid-gap is 31% off. That passed our mark. It gave no value for 2 more. The tests of the method as it's run here weren't blind: the calculation, and our rules for which values count, were refined after results on those cases had been seen, though nothing was fitted to them."}, "values": {"host_band_gap_eV": 6.19, "stable_charges": null, "transition_levels": [{"charges": "+3/+1", "above_valence_band_eV": 4.95, "below_conduction_band_eV": 1.24}, {"charges": "+1/0", "above_valence_band_eV": null, "below_conduction_band_eV": null}]}}}, "formation_energy_from_the_elements_in_mid_gap": {"about": "The guest comes from its element at 0 K, and any atom that it replaces returns to its own, so no compound limits their chemical potentials. The Fermi level is in the middle of HSE06's gap, and each method has its own lowest charge there. The elements have r²SCAN's structures and magnetic orders in each method, but for weak moments and moves worth under 0.05 eV, and any change that r²SCAN found in a larger supercell is added in each. Unless it's noted otherwise, the r²SCAN and rev-vdW-DF2 values are VASP's, shifted by our DFT code's difference from it on single points in r²SCAN. The HSE06 value comes from the same code and supercells as its levels, with no dispersion forces. The rev-vdW-DF2 value comes from single points in VASP on r²SCAN's structures and spins, at each charge within 0.5 eV of the lowest in r²SCAN. HSE06's and rev-vdW-DF2's formation energies haven't been checked against measurements.", "r²SCAN": {"program": "VASP, shifted towards our DFT code", "charge": 3, "energy_eV": -0.01}, "HSE06": {"program": "our DFT code", "charge": 3, "energy_eV": -0.03, "by_charge_with_fermi_level_at_valence_band_top_eV": {"+3": -7.72, "+1": 0.52}}, "rev-vdW-DF2": {"program": "VASP, shifted towards our DFT code", "charge": 3, "energy_eV": 0.32}, "agreement": {"on_the_sign": "too near zero to tell", "spread_eV": 0.35, "spread_as_percent_of_the_mean_size": 292}}, "explaining_quantities": {"about": "These are for the first supercell, and the charges that came out stable, except those whose energy is only an estimate. Each functional relaxes from the last one's structure, and stops once it's predicted to gain under 8 meV more (16 in r²SCAN, after its first step), so distances may be a few hundredths of an Å off its own minimum, or still the last one's. One k-point can split bonds that should be equal, by as much as 6% for a soft centre in a narrow gap, and so a splitting of that size doesn't show a real distortion. A guest's move off its site may be false too. Orbitals are Kohn–Sham ones at the supercell's one k-point, which misses the band edges, and count from that functional's own valence-band top with no correction for the cell's charge, so they aren't transition levels. The nearest atoms needn't all be bonded.", "host_band_edges_on_r²SCAN's_structure_with_the_mean_potentials_aligned": {"r²SCAN": {"valence_band_top_eV": 0.0, "conduction_band_bottom_eV": 3.94}, "HSE06": {"valence_band_top_eV": -0.71, "conduction_band_bottom_eV": 4.32}}, "host_static_permittivity_in_r²SCAN_principal_values": [24.3, 39.6, 39.6], "r²SCAN": {"moments_and_shares": "within VASP's atomic spheres", "nearest_atoms_of_the_replaced_atom_Å": {"O": [2.23, 2.23, 2.23]}, "by_charge": {"+3": {"nearest_atoms_Å": {"O": [1.96, 1.96, 1.96]}, "guest_off_its_site_Å": 0.13, "largest_move_of_a_host_atom_Å": 0.21, "the_cell's_moment_μB": 0, "highest_filled_orbital": {"eV": -0.08, "percent_on_the_guest": 0}, "lowest_empty_orbital": {"eV": 3.63, "percent_on_the_guest": 0}}, "+1": {"no_atom_moved_in_this_functional": true, "nearest_atoms_Å": {"O": [2.16, 2.16, 2.17, 2.22, 2.23, 2.25]}, "guest_off_its_site_Å": 0.11, "largest_move_of_a_host_atom_Å": 0.18, "the_cell's_moment_μB": 0, "highest_filled_orbital": {"eV": 2.23, "percent_on_the_guest": 32}, "lowest_empty_orbital": {"eV": 3.84, "percent_on_the_guest": 0}}}}, "HSE06": {"moments_and_shares": "Hirshfeld's and Voronoi's, in our DFT code", "nearest_atoms_of_the_replaced_atom_Å": {"O": [2.06, 2.06, 2.06, 2.24, 2.25, 2.25]}, "by_charge": {"+3": {"is_settled": false, "nearest_atoms_Å": {"O": [1.96, 1.96, 1.96]}, "guest_off_its_site_Å": 0.16, "largest_move_of_a_host_atom_Å": 0.26, "the_cell's_moment_μB": 0, "highest_filled_orbital": {"eV": -0.07, "percent_on_the_guest": 0}, "lowest_empty_orbital": {"eV": 4.92, "percent_on_the_guest": 0}}, "+1": {"is_settled": false, "nearest_atoms_Å": {"O": [2.22, 2.22, 2.23, 2.24, 2.25, 2.25]}, "guest_off_its_site_Å": 0.09, "largest_move_of_a_host_atom_Å": 0.2, "the_cell's_moment_μB": 0, "highest_filled_orbital": {"eV": 2.25, "percent_on_the_guest": 32}, "lowest_empty_orbital": {"eV": 5.15, "percent_on_the_guest": 0}}}}, "DD-RSH-CAM": {"moments_and_shares": "Hirshfeld's and Voronoi's, in our DFT code", "nearest_atoms_of_the_replaced_atom_Å": {"O": [2.08, 2.08, 2.08, 2.25, 2.26, 2.26]}, "by_charge": {"+3": {"is_settled": false, "nearest_atoms_Å": {"O": [1.87, 1.87, 1.94, 1.95, 1.95]}, "guest_off_its_site_Å": 0.18, "largest_move_of_a_host_atom_Å": 0.29, "the_cell's_moment_μB": 0, "highest_filled_orbital": {"eV": -0.07, "percent_on_the_guest": 0}, "lowest_empty_orbital": {"eV": 5.99, "percent_on_the_guest": 0}}, "+1": {"is_settled": false, "nearest_atoms_Å": {"O": [2.09, 2.11, 2.11, 2.3, 2.3, 2.33]}, "guest_off_its_site_Å": 0.04, "largest_move_of_a_host_atom_Å": 0.24, "the_cell's_moment_μB": 0, "highest_filled_orbital": {"eV": 2.74, "percent_on_the_guest": 38}, "lowest_empty_orbital": {"eV": 6.17, "percent_on_the_guest": 0}}}}}, "structure": {"host": {"relaxed_in": "r²SCAN", "relaxed_by": "our DFT code", "cell": {"a": 5.138, "c": 13.884}, "sites": [["Li", "6a", 0, 0, 0], ["Nb", "6a", 0, 0, 0.2181], ["O", "18b", 0.0448, 0.3435, 0.2812]], "starting_structure": "a measured one from the Crystallography Open Database"}, "defect_in_r²SCAN": {"supercell_vectors_Å": [[-5.138, -8.899, 0.0], [-10.275, 0.0, 0.0], [-5.138, -2.966, -9.256]], "the_16_nearest_atoms_from_the_guest_by_charge_Å": {"+3": [["O", 1.68, 0.01, -0.85], ["O", -0.85, 1.45, -0.85], ["O", -0.84, -1.46, -0.85], ["O", 0.85, 1.2, 1.3], ["O", 0.62, -1.34, 1.3], ["O", -1.47, 0.13, 1.3], ["Nb", 0.0, 0.0, 2.97], ["Nb", -0.04, -3.09, 0.54], ["Nb", -2.66, 1.58, 0.53], ["Nb", 2.7, 1.52, 0.53], ["O", 1.55, -2.85, -0.88], ["O", 1.69, 2.77, -0.88], ["O", -3.25, 0.08, -0.88], ["Nb", 2.57, -1.56, -1.8], ["Nb", -2.64, -1.44, -1.8], ["Nb", 0.06, 3.01, -1.8]], "+1": [["O", -0.97, -1.81, -0.66], ["O", -1.08, 1.75, -0.66], ["O", 2.07, 0.07, -0.66], ["O", -1.55, 0.16, 1.59], ["O", 0.65, -1.42, 1.6], ["O", 0.92, 1.27, 1.6], ["Nb", 0.01, 0.01, 3.12], ["Nb", -0.03, -3.05, 0.8], ["Nb", -2.63, 1.57, 0.8], ["Nb", 2.67, 1.5, 0.8], ["O", 1.58, -2.82, -0.62], ["O", -3.23, 0.05, -0.62], ["O", 1.66, 2.78, -0.62], ["O", -1.66, -0.19, -2.91], ["O", 0.68, 1.54, -2.9], ["O", 1.0, -1.35, -2.9]]}}}, "notes": {"on all the methods": ["Charges from +3 to +1 were calculated, in a supercell of 80 atoms whose images lie 10.3 Å apart. There, at one mean-value k-point, away from Γ, VASP relaxed 33 defect structures with PBEsol, and then, with r²SCAN, the best at each charge that the defect held. A relaxation stops, often at its first step in the second functional, once it is predicted to gain under 4 meV more in the first or 8 meV in the second (16 after its first step), and that gain is counted. One that runs out of steps may have up to 50 meV left. The size correction (after Kumagai and Oba) uses a static permittivity of 24 to 40 by axis. Of the structures in PBEsol, 20 began from random distortions, at charges of +3, +2 and +1, and two of these came to no usable end. Where PBEsol left other forms near the best there, the lowest few were relaxed in r²SCAN too. That stage found no clearly lower state that is counted.", "Only the nearest neighbours are listed, so longer bonds may be left out.", "Every value leaves out spin–orbit coupling, which in r²SCAN narrows the host's gap by 0.04 eV (1%).", "The host was relaxed with its symmetry kept. On a coarser k-mesh that both codes took, VASP's gap with the supercell's PAW files differs from our DFT code's in HSE06 by −0.108 eV (−2.2%), and in DD-RSH-CAM by −0.125 eV (−2.1%). The conduction-band bottom is set by our DFT code's gap, so depths below it from VASP's cells would change by as much against VASP's own.", "DD-RSH-CAM's share of exact exchange comes from the electronic permittivity in r²SCAN, and wasn't made self-consistent. Fitted to the screening in the random-phase approximation on r²SCAN's bands, its inverse range is 1.40 Å⁻¹.", "The search can still miss a lower structure. In 91 settled defects of a random sample, twelve further random starting structures at each charge that they held lowered the least energy at some Fermi level by over 0.1 eV in 11, in r²SCAN's first supercell. The median of those falls was 0.4 eV (17% of the gap), and the largest 1.9 eV. Counting unstable charges too, 27 of 424 states fell by over 0.1 eV. This record's values include no such further random structures.", "To scale any error here, 0.1 eV is 2% of this crystal's gap in HSE06. The tests and other runs of ours that the methods' notes cite mostly used earlier builds of the programs."], "on r²SCAN": ["Aligned by the mean electrostatic potential, HSE06's valence-band top lies 0.71 eV below r²SCAN's, and its conduction-band bottom 0.38 eV above r²SCAN's, whose gap is 3.94 eV with the supercell's settings. Unless it is said below, a deep level stays put while those edges move, so its depth changes by that edge's shift.", "With r²SCAN, VASP also relaxed the states that are stable or nearly so in a larger supercell, of 190 atoms whose images lie 13.7 Å apart, and corrected them likewise. That changed their energies by −0.09 eV at +3, +0.06 eV at +2, 0.00 eV at +2 with the electron trapped and 0.00 eV at +1. The results include those changes, while the structures are the first cell's. Any other charge takes the change of the nearest one that was repeated without a trapped carrier. Counting from the valence-band top, the first cell alone gave (+3/+1) at 4.11 eV; (+1/0) not settled.", "The level (+3/+1) takes more than one electron at once (negative U), and there the charge +2 lies 0.16 eV higher with its electron self-trapped (and its self-interaction taken out). It isn't known whether the defect can turn negative.", "At a charge of +1, it has 6 O at 2.16 to 2.25 Å, where Li had 6 O at 2.05 to 2.24 Å.", "The following capture's numbers are only for information, and aren't settled, since one of its two states is never stable. At a charge of +2 the defect can capture a hole from the valence-band top, which frees 4.31 eV. The atoms then move, by 1.8 amu^½ Å in mass-weighted distance, and give 0.61 eV to phonons, so the emission peaks at 3.71 eV. That relaxation includes its change of −0.08 eV from the first supercell to the larger one in r²SCAN. Of the first supercell's 0.69 eV, 0.32 eV is the correction for the cell's size, mostly for the ions' polarisation beyond it. The motion and its forces are only those within the cell. By the forces that set off that motion, the phonons' mean energy is 72 meV, and so the Huang–Rhys factor is 8.4. That makes the band 0.49 eV wide at half its height in the cold, and 0.52 eV at 300 K. The two states' parabolas cross 5.7 eV up, which is the classical barrier to capture without light. Any error in HSE06's gap passes into these energies. This capture is at the level (+3/+2), 4.31 eV above the valence-band top and 0.72 eV below the conduction-band bottom. That isn't among the levels above, since the state at a charge of +2 misses being stable by 0.16 eV where it comes nearest. In that state the electron traps itself. 39% of its orbital is on one Nb, with 42% in all on four more Nb, up to 5.1 Å away. The first Nb's 6 bonds to O, of 1.95 to 2.08 Å, change by between −0.04 and +0.09 Å.", "These further numbers aren't settled. With a calculated band mass of 1.1 free-electron masses, a hydrogen-like model would bind the electron at a charge of 0 by roughly 0.013 eV.", "No charge more negative than +1 was calculated. The defect may rearrange again to take more carriers, so which of those are stable isn't known.", "These numbers aren't settled, and are only for information. With the Fermi level at the valence-band top, the formation energy came out at 3.34 eV or less at a charge of 0. A bound isn't a run's energy, but that of the next charge with a weakly bound carrier added.", "With the Fermi level at the valence-band top, the formation energy is −5.67 eV at a charge of +2. By these runs that charge is never stable.", "O₂ is taken as no richer than at 1000 K and 1 bar, and all else is at 0 K. With the Fermi level less than 3.33 eV above the valence-band top its energy is below zero, so it would form until it had pushed the Fermi level back.", "In such a compound of Nb, HSE06's gap may be too wide as well as too narrow, and the levels' depths err with it. The edges' error also passes into the formation energies of charged states, and of those with a shallow or localised carrier.", "The chemical potentials rest on energies at 0 K in r²SCAN, by our DFT code, of the elements, the host and any competing phases, each relaxed within its symmetry and searched for lower magnetic states in small cells. Those phases were picked from lists of known and predicted crystals by earlier calculations and learned potentials' estimates, so one may have been missed. Unmeasured cells that seem to be only the host with a little of the guest weren't counted."], "on HSE06": ["Our DFT code then relaxed the perfect cell and four of the defect's structures in HSE06, on the same lattice. The perfect cell's atoms moved by up to 0.06 Å, which gained 0.96 eV, and the defect's structures were given the same moves beforehand. The valence-band top and the gap of 5.13 eV are HSE06's by our DFT code for the crystal's own cell, whose atoms were relaxed likewise, but on a k-mesh and with its symmetry kept. That widened the gap by 0.10 eV.", "The study in r²SCAN has these doubts. No charge more negative than +1 was calculated. The defect may rearrange again to take more carriers, so which of those are stable isn't known. The hybrid started only from its structures, so a level beside a charge of 0 isn't settled here either.", "At each structure's end our DFT code searched for a lower electronic state, with the net spin free. The atoms were held in that search, so it can miss a state that is lower only once they have moved. For the states that count it found none more than 0.03 eV lower.", "With r²SCAN, VASP also relaxed the states that are stable or nearly so in a larger supercell, of 190 atoms whose images lie 13.7 Å apart, and corrected them likewise. That changed their energies by −0.09 eV at +3, 0.00 eV at +2 and 0.00 eV at +1. HSE06 wasn't run in that cell, and its energies at those charges are given the same changes. Any other charge takes the change of the nearest one that was repeated without a trapped carrier. Where its own electron is spread and not trapped, that state takes the change of the one without it.", "As the Fermi level rises through the gap, the defect's charge seems to go from +3 to +1, then 0. (+3/+1) lies 4.12 eV above the valence-band top and 1.01 eV below the conduction-band bottom. It takes more than one electron at once (negative U), and there the charge +2 lies 0.21 eV higher. (+1/0) isn't settled: at a charge of 0, its electron might trap itself in so polar a crystal, and no distortion that would trap it was calculated. It isn't known whether the defect can turn negative.", "Counting from the valence-band top, the study from r²SCAN's energies, in HSE06's gap of 5.03 eV on r²SCAN's structure, has (+3/+1) at 4.16 eV; (+1/0) not settled. Not all of that study's levels are settled.", "At a charge of +1, it has 6 O at 2.22 to 2.25 Å, where Li had 6 O at 2.09 to 2.26 Å.", "The defect's own relaxation in HSE06 gained 0.10 eV at +3, 0.20 eV at +2 and 0.03 eV at +1.", "The following capture's numbers are only for information, and aren't settled, since one of its two states isn't counted as stable. At a charge of +1 the defect can capture a hole from the valence-band top, which frees 3.91 eV. Of that relaxation, 0.36 eV is the correction for the cell's size, mostly for the ions' polarisation beyond it. The motion and its forces are only those within the cell. By the forces that set off that motion, the phonons' mean energy is 45 meV, and so the Huang–Rhys factor is 45. That makes the band 0.71 eV wide at half its height in the cold, and 0.85 eV at 300 K. The two states' parabolas cross 0.44 eV up, which is the classical barrier to capture without light. Any error in HSE06's gap passes into these energies. This capture is at the level (+2/+1), 3.91 eV above the valence-band top and 1.22 eV below the conduction-band bottom. That isn't among the levels above, since the state at a charge of +2 misses being stable by 0.21 eV where it comes nearest.", "In such a compound of Nb, HSE06's gap may be too wide as well as too narrow, and the levels' depths err with it."], "on DD-RSH-CAM": ["Our DFT code then relaxed the perfect cell and four of the defect's structures in DD-RSH-CAM, on the same lattice. The perfect cell's atoms moved by up to 0.08 Å, which gained 1.75 eV, and the defect's structures were given the same moves beforehand. The valence-band top and the gap of 6.19 eV are DD-RSH-CAM's by our DFT code for the crystal's own cell, whose atoms were relaxed likewise, but on a k-mesh and with its symmetry kept. That widened the gap by 0.16 eV. DD-RSH-CAM's share of exact exchange falls from 100% at short range to 20% at long range, which is the inverse of the crystal's electronic permittivity, and is half way between at 0.3 Å. Where a band edge is made of d levels whose shell isn't full, DD-RSH-CAM's gap can be far too wide: by 1 to 3 eV in the monoxides from MnO to NiO (Liu et al., 2020, J. Phys.: Condens. Matter 32, 015502). In our tests it is 0.7 eV too wide in TiO₂, whose shell is empty, and in LiCoO₂, whose cobalt has no moment, it is 6.5 eV where HSE06 gives 4.2.", "The study in r²SCAN has these doubts. No charge more negative than +1 was calculated. The defect may rearrange again to take more carriers, so which of those are stable isn't known. The hybrid started only from its structures, so a level beside a charge of 0 isn't settled here either.", "At each structure's end our DFT code searched for a lower electronic state, with the net spin free. The atoms were held in that search, so it can miss a state that is lower only once they have moved. For the states that count it found none more than 0.03 eV lower.", "With r²SCAN, VASP also relaxed the states that are stable or nearly so in a larger supercell, of 190 atoms whose images lie 13.7 Å apart, and corrected them likewise. That changed their energies by −0.09 eV at +3, 0.00 eV at +2 and 0.00 eV at +1. DD-RSH-CAM wasn't run in that cell, and its energies at those charges are given the same changes. Any other charge takes the change of the nearest one that was repeated without a trapped carrier. Where its own electron is spread and not trapped, that state takes the change of the one without it.", "As the Fermi level rises through the gap, the defect's charge seems to go from +3 to +1, then 0. (+3/+1) lies 4.95 eV above the valence-band top and 1.24 eV below the conduction-band bottom. It takes more than one electron at once, but there the charge +2 lies 0.02 eV higher, so near that a negative U isn't shown. (+1/0) isn't settled: at a charge of 0, its electron might trap itself in so polar a crystal, and no distortion that would trap it was calculated. It isn't known whether the defect can turn negative.", "Counting from the valence-band top, the study from r²SCAN's energies, in HSE06's gap of 5.0 eV, has (+3/+1) at 4.16 eV; (+1/0) not settled. That puts (+3/+1) 0.87 eV below HSE06's conduction-band bottom. Not all of that study's levels are settled.", "At a charge of +3, it has 6 O at 1.87 to 1.95 Å, where Li had 6 O at 2.10 to 2.27 Å. At a charge of +1, it has 6 O at 2.09 to 2.33 Å, where Li had 6 O at 2.10 to 2.27 Å.", "The defect's own relaxation in DD-RSH-CAM gained 0.23 eV at +3, 0.47 eV at +2 and 0.09 eV at +1.", "The following capture's numbers are only for information, and aren't settled, since one of its two states isn't counted as stable. At a charge of +1 the defect can capture a hole from the valence-band top, which frees 4.93 eV. The atoms then move, by 4.7 amu^½ Å in mass-weighted distance, and give 2.26 eV to phonons, so the emission peaks at 2.67 eV. Of that relaxation, 0.36 eV is the correction for the cell's size, mostly for the ions' polarisation beyond it. The motion and its forces are only those within the cell. By the forces that set off that motion, the phonons' mean energy is 44 meV, and so the Huang–Rhys factor is 51. That makes the band 0.75 eV wide at half its height in the cold, and 0.89 eV at 300 K. The two states' parabolas cross 0.79 eV up, which is the classical barrier to capture without light. Any error in DD-RSH-CAM's gap passes into these energies. This capture is at the level (+2/+1), 4.93 eV above the valence-band top and 1.26 eV below the conduction-band bottom. That isn't among the levels above, since the state at a charge of +2 misses being stable by 0.02 eV where it comes nearest. In that state, with one unpaired electron and 70% of the atoms' spin on one Nb, it has 6 O at 1.87 to 1.95 Å, where Li had 6 O at 2.10 to 2.27 Å."]}, "run_times": ["HSE06 single point, with a search for lower states, in our DFT code, 2 runs (80 atoms): 359 to 424 s each on 8 vCPUs (AMD EPYC, Intel Xeon).", "HSE06 relaxation, with a search for lower states, in our DFT code, 5 runs (80 atoms): 281 to 2,310 s each on 8 vCPUs (AMD EPYC, Intel Xeon).", "HSE06 band edges of the host in our DFT code (10 atoms): 14 s on 16 vCPUs (AMD EPYC).", "HSE06 relaxation of the host's own cell in our DFT code (10 atoms): 31 s on 8 vCPUs (AMD EPYC).", "HSE06 band edges of the host in our DFT code (10 atoms): 104 s on 8 vCPUs (Intel Xeon).", "DD-RSH-CAM single point, with a search for lower states, in our DFT code, 2 runs (80 atoms): 384 to 485 s each on 8 vCPUs (AMD EPYC).", "DD-RSH-CAM relaxation, with a search for lower states, in our DFT code, 5 runs (80 atoms): 386 to 7,460 s each on 8 vCPUs (AMD EPYC, Intel Xeon).", "DD-RSH-CAM band edges of the host in our DFT code (10 atoms): 30 s on 16 vCPUs (AMD EPYC).", "DD-RSH-CAM relaxation of the host's own cell in our DFT code (10 atoms): 57 s on 8 vCPUs (AMD EPYC).", "DD-RSH-CAM band edges of the host in our DFT code (10 atoms): 84 s on 8 vCPUs (Intel Xeon).", "HSE06 single point of a reference in our DFT code, 2 runs (1 to 2 atoms): 10 to 20 s each on 8 vCPUs (AMD EPYC).", "r²SCAN single point, with a search for lower states, in our DFT code, 3 runs (80 atoms): 29 to 92 s each on 8 vCPUs (AMD EPYC, Intel Xeon).", "r²SCAN single point of a reference in our DFT code, 2 runs (1 to 2 atoms): 3 to 4 s each on 8 vCPUs (AMD EPYC)."]}